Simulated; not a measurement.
{"formula": "BaInSn2", "space_group": "Pnma", "property": "plasma frequency and Fermi velocity", "method": {"name": "r²SCAN", "program": "The DFT code and BoltzTraP2 26.3.1", "known_error": "In our tests on 28 metals, its plasma frequencies missed the measured ones by 13% in the median and were mostly too high, most of all in the magnets Fe and FeSn, at 1.7 and 2.6 times the measured."}, "notes": ["BoltzTraP2 interpolated the bands from 1242 irreducible k-points. The sums over the Fermi surface are at 300 K, without spin–orbit coupling. The plasma frequency is Drude's, unscreened. All electrons are taken to have one mean free path λ, which isn't calculated. Correlations that make electrons heavier are left out.", "The remaining notes are on the crystal's structure and ground state.", "r²SCAN puts grey tin, the reference for Sn, about 0.1 eV per atom too far below white tin, the metal (against the real difference in Mehl et al., arXiv:2010.07168). So a metal's formation energy can be about 0.1 eV too high for each Sn atom, as our fit to measured intermetallics also finds, with a wide scatter. That changes its energy above the hull only where elemental Sn is a competing phase."], "structure": {"cell": {"a": 7.834, "b": 5.378, "c": 12.683}, "sites": [["Ba", "4c", 0.1465, 0.25, 0.1468], ["In", "4c", 0.1502, 0.25, 0.4244], ["Sn", "4c", 0.0353, 0.25, 0.6487], ["Sn", "4c", 0.1641, 0.25, 0.8646]], "relaxed_in": "r²SCAN", "starting_structure": "a calculated one from the Alexandria database"}, "values": {"plasma_frequency_eV": 3.36, "rms_fermi_velocity_1e5_m_per_s": 6.45, "resistivity_times_mean_free_path_1e-16_ohm_m2": 29.5, "lowest_plasma_frequency_eV": 1.91, "highest_plasma_frequency_eV": 5.11, "resistivity_times_mean_free_path_along_best_axis_1e-16_ohm_m2": 13.3, "resistivity_times_mean_free_path_along_worst_axis_1e-16_ohm_m2": 82.6}, "ground_state": {"method": "r²SCAN", "program": "dft", "energy_above_hull_meV_per_atom": 57, "magnetic_order": "none"}, "notes_on_the_results": {"notes": ["The plasma frequency is 5.11 eV along b, 2.01 along c and 1.91 along a, with a root mean square of 3.36. On their own k-mesh, these sums have 0.35 states per eV and atom at the Fermi level.", "The resistivity times λ is 13.3 × 10⁻¹⁶ Ω m² along b, 70.2 along c and 82.6 along a, with a harmonic mean of 29.5."]}, "run_times": {"this_property": ["r²SCAN single point with band energies, 9 runs (16 atoms, 96 k-points): from 19 s (bands at 36 k-points) to 3.2 min (bands at 1,242 k-points) on 16 vCPUs, summing to 9.6 min.", "BoltzTraP2, band interpolation and Boltzmann transport, 5 runs (16 atoms, 8 bands): from 3 s (36 irreducible k-points) to 9 s (1,242 irreducible k-points) on 4 vCPUs (AMD EPYC), summing to 23 s.", "Together these used 2.6 vCPU-hours."]}}